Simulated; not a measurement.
{"what": "the O 1s XPS line, atom by atom", "series": ["the O 1s line in this stack, by the atom's bonds and depth, with typical atoms of the commonest and the most unlike bondings"], "stack": "nitrided SiO₂ on 4H-SiC(11-20)", "model": "The clean cell has 251 atoms and is 10.7 × 10.1 Å in the plane. It repeats 15 Å of 4H-SiC and 12 Å of amorphous SiO₂, with no vacuum. In the plane the 4H-SiC has r²SCAN's lattice constant (a = 3.078 Å). The film is one small, fully bonded network of about 2.3 g/cm³, which stands in for the glass. Each face has seven Si–O and one C–Si bonds to the film, with six threefold N atoms in place of C. The cell is one of 48 networks that were annealed by switching bonds under a model of springs, with four H atoms on chosen sorts of site. The learned potential PET-MAD relaxed the lowest, and r²SCAN chose among eight for a low energy, a clean gap, a small field in the channel and a usual density. The cell was aged until 47 anneals and pushes with PET-MAD proposed nothing that r²SCAN put 0.01 eV lower. r²SCAN then relaxed its atoms and its period. A real interface has many local structures, and this is only one.", "method": "XPS binding energies by ΔSCF in VASP 6.6.1, with plane waves to 420 eV and PAW potentials, in the screened hybrid HSE06, the meta-GGA r²SCAN and the GGA PBEsol, each self-consistent. A binding energy is the total energy with one core electron taken from one atom, less the ground state's, with the atoms held. The valence electrons relax about the hole. The hole is spherical and has no spin, and the other core electrons are frozen, so there are no multiplets, spin–orbit splittings, satellites or widths. The structures were relaxed beforehand in our DFT code's HSE06. The runs have the one k-point (¼, ¼, ¼). The electron leaves the cell, and the hole's periodic images are removed by this study's own solution of Komsa and Pasquarello's model, with the layers' calculated optical permittivities. That leaves a lone hole at its nearest interface, with the thick layer on each side going on for ever, and with any layer of under 8.5 Å between them as it is. No layer has free carriers. The PAW files are C, H, N, O and Si_GW. VASP's warning from BRMIX comes once, as a charged cell's run starts from neutral atoms' densities, and is harmless there. Where mixing didn't settle, a run went on by direct minimisation, and any error from FEXCP is that first try's.", "known_errors": "Against measurements, this study's HSE06 values (r²SCAN's at metals) were off on average by 0.32 eV (28.4%) in 55 shifts of atoms at interfaces or defects (with the right sign in 50 of the 51 of 0.3 eV or more), 0.33 eV (12.1%) in 16 shifts between layers (with the right sign in 16 of the 16 of 0.3 eV or more) and 0.42 eV (42% of a typical shift of 1 eV) in 38 lines counted from another element's or from a metal's Fermi level. Our marks are 25% with nine right signs in ten for each of the first two groups, and 0.5 eV for the third. By those, the first misses. Without GeO₂'s values, whose miss led us to change Ge's PAW file, the first group was 0.29 eV (26.6%) off, and the first misses. 49 more measured values have no calculated one. A measured peak's assignment to a bonding is itself often inferred, and some were measured on another shell, as Ga's and Ge's 3d. Of the shifts in the first two groups, O's 12 were 0.50 eV (32.1%) off. As a test of the frozen core, HSE06's shifts between gas molecules were set against all-electron ΔSCF in PySCF: O 1s was, on average over 15 shifts, 0.02 eV (1%) off. In r²SCAN, a cell of twice the area moved six shifts in three clean stacks by up to 0.04 eV (4% of a shift of 1 eV), and a 4 × 4 mesh of k-points by up to 0.01. A shift between two layers includes this model's interface dipole. Its error can only be judged from the band offsets, which have the functional's own error too.", "conventions": "A shift is positive where the binding energy is higher, and counts from a layer's mean line in the clean stack: O 1s from that of the amorphous SiO₂. A mean line is that of the layer's regular inner atoms, with their mean initial state and the mean screening of up to three of them. A shift's initial-state part is that of the core's Kohn–Sham level in the ground state, and its final-state part is the rest, which comes from how the hole is screened. Each binding energy is calculated as a difference from the same line in a gas, and put on an absolute scale by the measured O 1s at 539.9 eV in H₂O (as given in Huang, J. Chem. Theory Comput., 20, 7990, 2024). A shift uses no measured value. The valence edge of 4H-SiC is its bulk's, at the layer's middle in the clean stack, in each functional's own bands, and a crystal's includes spin–orbit coupling. Its distance from this cell's last filled level is our DFT code's, with r²SCAN's for PBEsol. A measurement from the Fermi level is higher by that level's height over the edge. An IAO charge is an atom's charge in our DFT code's intrinsic atomic orbitals, in HSE06, without the hole. Atoms keep their numbers in the clean stack. A depth counts from the plane that divides two layers, which an interface's own atoms can lie on either side of. Both interfaces are 4H-SiC(11-20) under nitrided SiO₂.", "mean_lines": [{"line": "O 1s", "layer": "amorphous SiO₂", "inner_atoms": 29, "of_which_a_hole_counts_in_the_mean": 3, "shift_eV": "the zero", "O 1s binding energy from the valence edge of 4H-SiC, eV": {"HSE06": 531.08, "r²SCAN": 531.55, "PBEsol": 531.76}, "standard_deviation_of_their_initial_state_shifts_in_PBEsol_eV": 0.12, "slope_of_the_layer's_initial_state_shifts_along_z_in_PBEsol_eV_per_nm": 0.04, "part of the line that is screening by the other layers, in the continuum model, eV": -0.16}], "atoms_with_a_hole": [{"atom": "O248", "place": "6.1 Å into the amorphous SiO₂ from interface 1", "bonds_angstrom": {"Si181": 1.622, "Si187": 1.628}, "bond_angles_degrees": [125], "iao_charge": -0.93, "O 1s shift, eV": {"HSE06": -0.12, "r²SCAN": -0.13, "PBEsol": -0.14}, "parts_of_PBEsol's_shift_eV": {"initial_state": -0.14, "final_state": 0.0}}, {"atom": "O249", "place": "5.5 Å into the amorphous SiO₂ from interface 2", "bonds_angstrom": {"Si181": 1.622, "Si178": 1.622}, "bond_angles_degrees": [132], "iao_charge": -0.92, "O 1s shift, eV": {"HSE06": 0.04, "r²SCAN": 0.04, "PBEsol": 0.03}, "parts_of_PBEsol's_shift_eV": {"initial_state": 0.02, "final_state": 0.01}}, {"atom": "O209", "place": "5.4 Å into the amorphous SiO₂ from interface 2", "bonds_angstrom": {"Si187": 1.607, "Si189": 1.63}, "bond_angles_degrees": [156], "iao_charge": -0.92, "O 1s shift, eV": {"HSE06": 0.14, "r²SCAN": 0.16, "PBEsol": 0.14}, "parts_of_PBEsol's_shift_eV": {"initial_state": 0.15, "final_state": -0.01}}, {"atom": "O206", "place": "0.6 Å into the amorphous SiO₂ from interface 2", "bonds_angstrom": {"Si191": 1.618, "Si5": 1.629}, "bond_angles_degrees": [130], "iao_charge": -0.9, "O 1s shift, eV": {"HSE06": -0.55, "r²SCAN": -0.55, "PBEsol": -0.55}, "parts_of_PBEsol's_shift_eV": {"initial_state": -0.01, "final_state": -0.54}}], "agreement_of_the_functionals_on_those_shifts": {"margin": 0.1, "all methods": {"on_each_atom's_sign": {"agree": 3, "disagree": 0, "too_close_to_tell": 1}, "on_each_pair's_order": {"agree": 5, "disagree": 0, "too_close_to_tell": 1}}, "r²SCAN against HSE06": {"on_each_atom's_sign": {"agree": 3, "disagree": 0, "too_close_to_tell": 1}, "on_each_pair's_order": {"agree": 5, "disagree": 0, "too_close_to_tell": 1}, "mean_difference": 0.0025, "mean_absolute_difference_as_percent_of_the_mean_size": 3.5, "mean_absolute_difference_in_changes_between_atoms_as_percent_of_their_mean_size": 4.0}, "PBEsol against HSE06": {"on_each_atom's_sign": {"agree": 3, "disagree": 0, "too_close_to_tell": 1}, "on_each_pair's_order": {"agree": 5, "disagree": 0, "too_close_to_tell": 1}, "mean_difference": -0.0075, "mean_absolute_difference_as_percent_of_the_mean_size": 3.5, "mean_absolute_difference_in_changes_between_atoms_as_percent_of_their_mean_size": 3.1}}, "PBEsol's initial-state shifts of all the O atoms, with no hole": [{"layer": "amorphous SiO₂", "bonded_to": "two Si", "atoms": 60, "mean_eV": 0.01, "range_eV": [-0.22, 0.31]}], "median minutes for one hole on 32 CPUs, with each functional starting from the last one's orbitals": {"PBEsol": 2.6, "r²SCAN": 3.2, "HSE06": 14.2}, "run_times": ["single points of the ground state in VASP, in PBEsol, then r²SCAN, then HSE06 (251 atoms): 1,236 s on 32 vCPUs (AMD EPYC).", "single points with a core hole in VASP, in PBEsol, then r²SCAN, then HSE06, 4 runs (251 atoms): 831 to 1,960 s each on 32 vCPUs (AMD EPYC, Intel Xeon)."]}